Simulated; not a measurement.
{"formula": "Cs2Pt(CN)4Cl2", "space_group": "C2/c", "property": "effective masses", "method": {"name": "r²SCAN without spin–orbit coupling or phonons, as the bare bands' conductivity masses, averaged over each edge's carriers at 300 K", "program": "The DFT code and BoltzTraP2 26.3.1"}, "notes": ["A carrier's mass is the harmonic mean over directions.", "The distance to the next band is the least at one k-point, among the states within 0.1 eV of the edge.", "A density-of-states mass gives the effective density of states at 300 K, and can lie under the conductivity mass where a band isn't parabolic.", "Spin–orbit coupling on its heavy atoms can change the masses markedly.", "Values are capped at 50 mₑ. A heavier mass is only rough, and the interpolation's noise can make it far too light.", "Coordinates of k are in the reciprocal axes of the conventional cell.", "The remaining notes are on the crystal's structure and ground state.", "In our tests on compounds of Rh, Ir, Pd, Pt or Au with oxygen or a halogen, the gap in r²SCAN was typically 30 to 50% narrower than HSE06's, which may itself be too wide."], "caution": "Some of these results are doubtful; see the notes after them.", "structure": {"cell": {"a": 18.145, "b": 7.351, "c": 12.287, "beta": 132.38}, "sites": [["Cs", "8f", 0.176, 0.4966, 0.04], ["Pt", "4a", 0, 0, 0], ["C", "8f", 0.0627, 0.1794, 0.6645], ["C", "8f", 0.1208, 0.0233, 0.5251], ["N", "8f", 0.1011, 0.2851, 0.7586], ["N", "8f", 0.1918, 0.0437, 0.5437], ["Cl", "8f", 0.0758, 0.244, 0.1688]], "relaxed_in": "r²SCAN", "starting_structure": "a calculated one from the Open Quantum Materials Database"}, "values": {"electron_mass_mₑ": 4.2, "electron_masses_by_direction_mₑ": {"along b": 3.1, "at 6° from the normal to the bc plane": 4.3, "at 6° from c": 6.2}, "electron_density_of_states_mass_mₑ": 3.3, "effective_density_of_conduction_states_at_300_K_per_cm3": 1.5e+20, "conduction_bottom_at": "Γ", "distance_to_the_next_conduction_band_eV": 0.01, "hole_mass_mₑ": 8.9, "hole_masses_by_direction_mₑ": {"along c": 4.2, "along b": 10, "normal to the bc plane": "over 50"}, "hole_density_of_states_mass_mₑ": 10, "effective_density_of_valence_states_at_300_K_per_cm3": 8e+20, "valence_top_at": "zone-boundary point k = (0.5, 0.5, 0)", "distance_to_the_next_valence_band_eV": 0.0}, "ground_state": {"method": "r²SCAN", "program": "dft", "energy_above_hull_meV_per_atom": 345, "magnetic_order": "none"}, "notes_on_the_results": {"notes": ["Holes, whose edge lies at the zone-boundary point k = (0.5, 0.5, 0): 4.20 mₑ along c, 10.5 along b and 200 normal to the bc plane, with a harmonic mean of 8.88. Their density-of-states mass, with all bands and valleys, is 10.1 mₑ. At the edge's own wavevector, the next band lies 0.07 eV lower. Among the states within 0.1 eV of the edge, that vertical distance falls to zero."], "on_the_method": {"known_error": "We have no test on bands as narrow as its electrons' and holes', whose masses depend strongly on the functional, and whose real carriers often hop as small polarons."}}, "run_times": {"this_property": ["r²SCAN single point with band energies, 5 runs (26 atoms, 18 k-points): from 12 s (bands at 32 k-points) to 41 s (bands at 320 k-points) on 16 vCPUs (AMD EPYC), summing to 2.5 min.", "BoltzTraP2, band interpolation and Boltzmann transport (26 atoms, 9 bands, 336 irreducible k-points): 4 s on 4 vCPUs (Intel Xeon).", "Together these used 40 vCPU-minutes."]}}